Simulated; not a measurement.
{"formula": "La2Zn4GaAl3", "space_group": "P-4m2", "property": "optical response and colour of a metal", "method": {"name": "r²SCAN", "program": "dft", "known_error": "In our tests on 21 metals, its reflectance near 633 nm missed the measured one by 4 percentage points in the median, but by 19 to 28 in copper, TiN and AuAl₂, and in an earlier test by 38 in VN."}, "notes": ["The spectrum is that of independent particles, without local fields or spin–orbit coupling. The free electrons' damping isn't calculated, but taken as 0.1 eV. The transitions between bands are smeared by 0.1 eV, and their lifetimes, which would smooth peaks and dips, are left out.", "A reflectance is a flat surface's at normal incidence, and the colour is that of its mirror reflection in daylight. They and ε are means over polarisations. The film is free-standing and has that mean ε, and the sunlight is AM1.5G. The sphere is far smaller than the wavelength, and a value for a range is a mean over photon energy.", "r²SCAN misplaces the f levels of La, so the transitions from or to them are unreliable.", "The lowest plasmon is taken as the first energy at which ε₁ rises through zero with an ε₂ under 2, or under 5 if that zero is sharp. The strongest peak of energy loss can lie far higher. Over 8 eV ε₁ often grazes zero, so the plasmon can be many eV wide, and another zero could have counted. Its energy hasn't been tested against measurement."], "structure": {"cell": {"a": 4.312, "c": 10.654}, "sites": [["La", "2g", 0, 0.5, 0.2488], ["Zn", "1a", 0, 0, 0], ["Zn", "1b", 0.5, 0.5, 0], ["Zn", "2g", 0, 0.5, 0.6348], ["Ga", "1c", 0.5, 0.5, 0.5], ["Al", "1d", 0, 0, 0.5], ["Al", "2g", 0, 0.5, 0.8704]], "relaxed_in": "r²SCAN", "starting_structure": "a calculated one from the Alexandria database"}, "values": {"unscreened_plasma_energy_of_free_electrons_eV": 4.81, "least_unscreened_plasma_energy_over_polarisations_eV": 4.1, "polarisation_of_plasmon_and_onset": "across c", "lowest_plasmon_eV": 13.26, "interband_onset_eV": null, "reflectance_percent": {"450 nm": 57, "550 nm": 58, "633 nm": 59, "650 nm": 59}, "permittivity_at_633_nm": {"ε1": -0.34, "ε2": 28}, "interband_ε2": {"0.5 eV": 33, "0.75 eV": 26, "1 eV": 29, "1.25 eV": 27, "1.5 eV": 24, "2 eV": 27, "3 eV": 17, "5 eV": 8.2}, "plasmonic_quality_−ε1/ε2_at_633_nm": 0.01, "colour_CIELAB": {"L*": 81, "a*": 1, "b*": 1, "C*": 1}, "sunlight_absorbed_by_an_opaque_piece_percent": 40, "daylight_through_a_10_nm_film_percent": 18, "width_of_hyperbolic_range_eV": 0.0, "absorption_of_a_small_sphere_in_water_um2_per_um3": {"400 to 700 nm": 12, "700 to 1350 nm": 5.1}, "mean_interband_ε2_from_800_to_2500_nm": 28}, "ground_state": {"method": "r²SCAN", "program": "dft", "energy_above_hull_meV_per_atom": 37, "magnetic_order": "none"}, "notes_on_the_results": {"notes": ["The free electrons' plasma energy is 4.81 eV (5.1 across c and 4.1 along c). The plasmon is given for light polarised across c, where the crystal conducts best. That polarisation's ε₁ first rises through zero at 1.07 eV, but with an ε₂ of 31 that is too damped to count as a plasmon. The lowest zero that is sharp, or has little loss, is the plasmon at 13.26 eV.", "For light polarised across c, the ε₂ of the transitions between bands is already over 1 at 0.3 eV, the lowest energy that is looked at, so no onset is given. A clear window, in which it stays under 1 just above the plasmon, is looked for only where the plasmon lies under 5 eV.", "At 633 nm, depending on the polarisation, it reflects 61% across c and 55% along c, a contrast of 6 points.", "The absorption of a small sphere of it in water has no strong, clear peak between 0.5 and 5 eV, but rises to 61 μm² per μm³ by 5 eV. The sphere's plasmon needs ε₁ near −3.5 and a small ε₂.", "From 1.07 eV to 1.96 eV, ε₁ is negative for one polarisation and positive for another, and that is the widest of several such stretches. But to count as hyperbolic it has to be larger in size than ε₂ in both, and no such range is 0.05 eV wide. Within that stretch it comes nearest at 1.44 eV, where ε is 1.7 + 26i across c and −1.6 + 25i along c."]}, "run_times": {"this_property": ["r²SCAN single point with independent-particle optics (10 atoms, 294 k-points, 147-point k-mesh for the optics, 129 bands, k·p interpolation between the k-points): 70 s on 4 vCPUs (AMD EPYC)."]}}